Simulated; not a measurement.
{"formula": "Pd4AuGa", "space_group": "Cmmm", "property": "electric field gradients and quadrupole couplings", "method": {"name": "r²SCAN", "program": "our DFT code", "known_error": "These runs use's own PAW data, which differ from the ground state's."}, "notes": ["The gradients are for atoms at rest. Vzz is the tensor's principal value of largest size. A coupling is the size of eQVzz/h, for the isotope's tabulated quadrupole moment Q (Stone, IAEA, INDC(NDS)-0833, 2021). A site's number counts its element's sites in the structure's order.", "Spin–orbit coupling is left out, which can move the gradients at and beside Au. In our tests it moved some heavy elements' by next to nothing, and Bi's in Bi₂Se₃ by over half."], "caution": "Some of these results are doubtful; see the notes after them.", "structure": {"cell": {"a": 4.153, "b": 10.654, "c": 4.133}, "sites": [["Pd", "4i", 0, 0.3378, 0], ["Pd", "4j", 0, 0.1625, 0.5], ["Au", "2a", 0, 0, 0], ["Ga", "2c", 0.5, 0, 0.5]], "relaxed_in": "r²SCAN", "starting_structure": "a calculated one from the Alexandria database"}, "values": {"sites": {"Pd1": {"Vzz_1e21_V_per_m2": -3.6, "asymmetry": 0.09, "isotope": "105Pd", "quadrupole_coupling_size_MHz": 57.5, "highest_NQR_line_MHz": 17.2}, "Pd2": {"Vzz_1e21_V_per_m2": -3.89, "asymmetry": 0.01, "isotope": "105Pd", "quadrupole_coupling_size_MHz": 62.1, "highest_NQR_line_MHz": 18.6}, "Au": {"Vzz_1e21_V_per_m2": -8.47, "asymmetry": 0.07, "Vzz_axis": "along b", "isotope": "197Au", "quadrupole_coupling_size_MHz": 112, "highest_NQR_line_MHz": 56.0}, "Ga": {"Vzz_1e21_V_per_m2": -2.36, "asymmetry": 0.04, "isotope": "69Ga", "quadrupole_coupling_size_MHz": 9.74, "highest_NQR_line_MHz": 4.87}}}, "ground_state": {"method": "r²SCAN", "program": "our DFT code", "energy_above_hull_meV_per_atom": 66, "magnetic_order": "none"}, "notes_on_the_results": {"notes": ["By Löwdin's projections in our DFT code, Au's d orbitals hold 9.66 electrons, and dxy + dx²−y² − (dxz + dyz)/2 − dz² is −0.03, with z along the axis of Vzz. These counts move charge from anions to cations, so they compare only between sites with like neighbours, and to about 0.03 electron. A positive imbalance makes Vzz more positive, but uneven p orbitals, which aren't counted, often outweigh it.", "The gradient at Pd1 and Pd2 is what is left of large parts that cancel. In our repeats of gradients over 0.3 × 10²¹ V/m² that passed our other checks, our DFT code's and VASP's sizes differed by over a quarter at 3 of 36 sites of Pd.", "The gradient at Au is less sure than the known error says. Those of linear gold(I) were 11 to 38% too small, and those of square-planar gold(III) up to 1.9 mm/s off, most of all where the measured one is near zero.", "At Pd1, Pd2 and Ga, a coarser mesh of k-points may change the gradient by up to a quarter, or by 0.04 × 10²¹ V/m² where it is small."]}, "run_times": {"this_property": ["Our DFT code, r²SCAN single point with electric field gradients (6 atoms, 4,160 k-points): 1.9 min on 4 vCPUs (Intel Xeon).", "Our DFT code, r²SCAN single point with electric field gradients on a coarser k-mesh as a check (6 atoms, 2,112 k-points): 19 s on 4 vCPUs (Intel Xeon).", "Our DFT code, r²SCAN single point (6 atoms, 972 k-points): 32 s on 4 vCPUs (AMD EPYC).", "Together these used 11 vCPU-minutes."]}}